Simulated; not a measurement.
{"formula": "SrAgAl3", "space_group": "Cmcm", "property": "relaxed structure and formation energy", "method": {"name": "r²SCAN", "program": "dft", "known_error": "On alloys and other crystals with few anions or none in our tests, it missed measured formation enthalpies by 0.05 eV per atom and volumes by 1.5% on average. Its competing phases and elements may have used any of our builds. Put on one zero, their energies agreed within 0.13 meV per atom in nine of ten, but about one magnetic run in fifty ended in another state."}, "notes": ["A learned potential took the relaxation's first steps, and DFT finished it. No distortion of lower symmetry was looked for, except any that an order of spins or orbitals brings, so the crystal may be unstable against one.", "The hull is built from a list of measured and predicted phases of these elements, in the same method. Most of those were relaxed by a learned potential and then loosely by DFT, which in a few left the potential's cell as it was.", "In our tests the cohesive energies of 22 transition metals missed by 0.4 eV per atom on average, and a compound carries its elements' errors in proportion.", "The states at the Fermi level are averaged over about 0.1 eV.", "A label such as Al1 counts that element's sites, in the structure's order.", "The formation energy is relative to fcc Sr (ferromagnetic in r²SCAN, unlike the real metal; the moments lower that metal by about 8 meV per Sr atom), fcc Ag and fcc Al."], "structure": {"cell": {"a": 6.291, "b": 11.361, "c": 6.093}, "sites": [["Sr", "4c", 0, 0.2442, 0.25], ["Ag", "4c", 0, 0.8763, 0.25], ["Al", "4c", 0, 0.6451, 0.25], ["Al", "8e", 0.267, 0, 0]], "relaxed_in": "r²SCAN", "before_relaxation": {"source": "a calculated one from the Open Quantum Materials Database", "space_group": "Cmcm", "cell": {"a": 6.429, "b": 11.203, "c": 6.095}, "sites": [["Sr", "4c", 0, 0.24, 0.25], ["Ag", "4c", 0, 0.8842, 0.25], ["Al", "4c", 0, 0.6502, 0.25], ["Al", "8e", 0.277, 0, 0]]}}, "values": {"formation_energy_eV_per_atom": -0.305, "energy_above_hull_meV_per_atom": 0, "cohesive_energy_eV_per_atom": 3.39, "band_gap_eV": 0.0, "states_at_fermi_level_per_eV_per_atom": 0.34, "unenhanced_sommerfeld_coefficient_mJ_per_K2_per_mol_of_atoms": 0.8, "density_g_per_cm3": 4.22, "volume_Å3_per_atom": 21.77, "magnetic_order": "none", "dimensions_of_bonding": 3, "is_polar": false, "nearest_neighbours_Å": {"Ag–Al": 2.63, "Sr–Al": 3.3}, "neighbours": {"Sr": "12 Al at 3.30 to 3.59 Å and 4 Ag (2 at 3.34 and 2 at 3.49 Å)", "Ag": "5 Al (1 at 2.63 and 4 at 2.67 Å) and 4 Sr (2 at 3.34 and 2 at 3.49 Å)", "Al1": "1 Ag at 2.63 Å, 4 Al at 2.68 Å and 4 Sr (2 at 3.30 and 2 at 3.34 Å)", "Al2": "2 Ag at 2.67 Å, 6 Al at 2.68 to 3.36 Å and 4 Sr (2 at 3.58 and 2 at 3.59 Å) [distorted cuboctahedron]"}, "lowest_mixture_of_other_formulas": [{"formula": "SrAg2Al3", "space_group": "P6/mmm", "share_of_atoms": 0.48, "formation_energy_eV_per_atom": -0.302, "structure_is_from": "Alexandria"}, {"formula": "Sr2AgAl7", "space_group": "P4mm", "share_of_atoms": 0.4, "formation_energy_eV_per_atom": -0.29, "structure_is_by_analogy": true}, {"formula": "SrAl2", "space_group": "Imma", "share_of_atoms": 0.12, "formation_energy_eV_per_atom": -0.3, "structure_is_from": "the Materials Project"}], "energy_above_that_mixture_meV_per_atom": -8}, "notes_on_the_results": {"notes": ["Another structure of this formula, one from the Materials Project in space group I4mm, lies 5 meV per atom above the crystal, which counts as a tie, and has nearly the same volume.", "No moments survive from a start with parallel spins."]}, "run_times": {"relaxation_and_ground_state": ["The learned potential PET-MAD, first guess at the structure, which DFT may not use (10 atoms): 12 s on 4 vCPUs (AMD EPYC).", "r²SCAN single point, 4 runs (10 atoms): from 8 s (160 k-points, light settings) to 19 s (384 k-points) on 4 vCPUs (AMD EPYC), summing to 52 s.", "r²SCAN relaxation, 2 runs (10 atoms, 7 steps): 11 s (180 k-points) and 18 s (384 k-points) on 16 vCPUs (AMD EPYC).", "r²SCAN single point with band energies (10 atoms, 200 k-points, bands at 186 k-points): 10 s on 16 vCPUs (AMD EPYC).", "Together these used 15 vCPU-minutes."]}}